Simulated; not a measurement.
{"material": "A free film of polar orthorhombic (Pca2₁) HfO2 with (010) faces, 6 layers of cations thick, in a 2×1 cell, at its crystal's own lattice, bare, doped with 1 × (2 La for Hf and 1 O vacancy) in the cell", "series": ["A free film of HfO2, 6 layers of cations thick, with 4 in each, at its crystal's own lattice, doped with 1 × (2 La for Hf and 1 O vacancy) in the cell. What changes is the phase and its face.", "A free film of polar orthorhombic (Pca2₁) HfO2 with (010) faces, 6 layers of cations thick, in a 2×1 cell, at its crystal's own lattice, bare, doped with 1 × (a dopant's neutral group) in the cell. What changes is the dopant.", "A free film of a compound in the phase polar orthorhombic (Pca2₁) with (010) faces, 6 layers of cations thick, in a 2×1 cell, at its crystal's own lattice, bare, doped with 1 × (2 La for the host's cation and 1 O vacancy) in the cell. What changes is the compound."], "method": "Plane-wave PAW DFT in VASP 6.6.1, with static nuclei and a 600 eV cutoff, on a neutral periodic film of Hf22La2O47 with 14 Å of vacuum and a dipole correction. It was cut from the crystal's r²SCAN+rVV10 structure (indexed on a cell of 5.225, 5.015 and 5.038 Å at 90.0°, 90.0° and 90.0°), with a face of 10.076 × 5.225 Å at 90.0°. Energies are on a 1×2 k-mesh that is shifted off Γ. Levels are on a 1×2 one with Γ, which can miss a band's edge, and so are HSE06's energies, as differences from r²SCAN+rVV10's. One-shot HSE06 is HSE06's energy and levels on r²SCAN+rVV10's orbitals, without self-consistency. There is no vibrational energy, substrate or electrode. The cell has 24 cation sites, 4 in each layer, so the dopants aren't dilute. At each depth the learned potential PET-MAD, with an electrostatic term of ours, searched their sites and surroundings, from the undoped film's r²SCAN+rVV10 structure. The dopants stay in the named layers of cations, or for an anion beside them, and anything that only balances their charge may lie about a layer further. The middle is only 2 layers under a face's, so it isn't the bulk. It is both central layers, which dopants may share, so the sign of the vacuum's step there can depend on which the search took. r²SCAN+rVV10 relaxed the lowest few, with every atom free and steps from PET-MAD, and the other functionals' values are single points on the lowest that keeps the phase, or failing that the lowest. For the solution energy the undoped film takes up 2 cations of hexagonal La2O3 and gives off 2 cations of monoclinic HfO2. By our own mark, a doped film keeps its phase if the bonds of the half of its cations that lie furthest from the dopants are, as vectors, within 0.16 Å of the undoped film's on average.", "known_errors": ["r²SCAN+rVV10's segregation energies, against 4 estimated from annealed surfaces (Y in ZrO2 and Al2O3, Ca in MgO and Mg in Al2O3): 143% off on average (our mark is 50%), and 3 are too large in size; 4 of 4 have the right sign. This missed our marks. Their trends across dopants, and the solution energies, are unchecked.", "The crystals' ionisation energies in HSE06, one-shot or self-consistent, against 9 from photoemission on oxides and GaN: 7% off on average (our mark is 10%), and 3 are too large in size; the changes between them are 71% off (mark 50%), and 24 of 27 go the right way. This missed our marks.", "A search with twice the effort, from another seed, found a lower form, by over 0.05 eV a cell, in 3 of 35 of the dopants' depths that keep their phase. The largest gain was 1.05 eV a cell, or 70% of their mean solution energy.", "In PBEsol, Quantum ESPRESSO's energies for each area differ from VASP's by 1.1% on average, in 82 of our bare films.", "On average over the 348 of our bare HfO2 films that had both, one-shot HSE06 differs from self-consistent HSE06 by 0.3% in the energy for each area, +0.05 eV (+0.6%) in the ionisation energy and +0.13 eV (+2.5%) in the gap.", "Another code, our DFT code, with its own PAW files, puts the polar, antipolar and tetragonal crystals' r²SCAN+rVV10 energies over the monoclinic's within 2.1 meV per cation of VASP's, and within 3.5%.", "A dopant's own empty level may be further off. One-shot gaps are wider than self-consistent ones by 10% in TiO2, 32% in CeO2, and within 5% of them in our other compounds that had both.", "A doped film often has several nearly tied forms, and which is lowest can change the vacuum's step by 1 eV, or as much as its whole size."], "doubts": ["Some of these results are doubtful; see the notes after them."], "thickness_at_the_crystal's_density_nm": 1.5, "segregation_energy_eV_per_La": {"about": "The film's energy with the dopants there, over that with them in its middle.", "in the top layer": {"r²SCAN+rVV10": -0.926, "r²SCAN": -0.869, "PBEsol": -0.652, "LDA": -0.685, "one-shot HSE06": -0.75, "methods_agree_on_the_sign": "yes"}, "in the second layer": {"r²SCAN+rVV10": -0.578, "r²SCAN": -0.614, "PBEsol": -0.498, "LDA": -0.441, "one-shot HSE06": -0.656, "methods_agree_on_the_sign": "yes"}}, "about_the_edges": "Against the vacuum beside each face. The film's own edges are its last filled and first empty levels, wherever in the film they lie.", "the_undoped_film's_own_edges_eV": {"r²SCAN+rVV10": {"top": {"ionisation_energy": 8.13, "electron_affinity": 3.77}, "bottom": {"ionisation_energy": 8.1, "electron_affinity": 3.74}, "gap": 4.36}, "one-shot HSE06": {"top": {"ionisation_energy": 8.9, "electron_affinity": 3.35}, "bottom": {"ionisation_energy": 8.87, "electron_affinity": 3.31}, "gap": 5.56}}, "about_the_sites": "Coordinations are Hoppe's effective ones, with their weighted bond lengths, and charges are Bader's. A vacancy's place is the undoped film's O site that is left over when the others are paired with the doped film's anions. Those often move so that two or more sites share the vacancy, and another of them, a few Å away, could then as well have been given.", "with_the_dopants": {"in the top layer": {"search": "PET-MAD relaxed 863 starts, of which 0 left the phase, and r²SCAN+rVV10 relaxed 3. Of PET-MAD's starts, 6 came from the forms that like dopants or hosts take. The others ended +0.01 and +0.03 eV from this one.", "r²SCAN+rVV10_change_in_the_bonds_far_from_them_A": 0.01, "that_change_in_each_layer_from_the_top_A": [0.87, 0.15, 0.04, 0.02, 0.01, 0.0], "solution_energy_eV_per_La": {"r²SCAN+rVV10": -0.814, "r²SCAN": -0.753, "PBEsol": -0.667, "LDA": -0.78, "one-shot HSE06": -0.681, "methods_agree_on_the_sign": "yes"}, "change_from_the_undoped_film_in_the_top's_vacuum_over_the_bottom's_eV": {"r²SCAN+rVV10": -2.37, "r²SCAN": -2.38, "PBEsol": -2.21, "LDA": -2.22}, "the_film's_own_edges_eV": {"r²SCAN+rVV10": {"top": {"ionisation_energy": 5.77, "electron_affinity": 1.75}, "bottom": {"ionisation_energy": 8.12, "electron_affinity": 4.09}, "gap": 4.03}, "one-shot HSE06": {"top": {"ionisation_energy": 6.55, "electron_affinity": 1.4}, "bottom": {"ionisation_energy": 8.89, "electron_affinity": 3.74}, "gap": 5.15}}, "r²SCAN+rVV10_sites": [{"what": "La", "depth_under_the_top_layer_A": -0.22, "coordination": 5.4, "bond_A": 2.403, "bader_charge_e": 2.16}, {"what": "La", "depth_under_the_top_layer_A": -0.38, "distances_to_those_before_A": [4.63], "coordination": 5.5, "bond_A": 2.438, "bader_charge_e": 2.16}, {"what": "O vacancy", "depth_under_the_top_layer_A": -1.15, "distances_to_those_before_A": [1.54, 4.01]}]}, "in the second layer": {"search": "PET-MAD relaxed 988 starts, of which 18 left the phase, and r²SCAN+rVV10 relaxed 6. Of PET-MAD's starts, 10 came from the forms that like dopants or hosts take. The others ended +1.15, +1.18, +1.18, +1.27 and +1.29 eV from this one.", "r²SCAN+rVV10_change_in_the_bonds_far_from_them_A": 0.07, "that_change_in_each_layer_from_the_top_A": [1.03, 0.86, 0.33, 0.1, 0.06, 0.03], "solution_energy_eV_per_La": {"r²SCAN+rVV10": -0.466, "r²SCAN": -0.498, "PBEsol": -0.513, "LDA": -0.536, "one-shot HSE06": -0.587, "methods_agree_on_the_sign": "yes"}, "change_from_the_undoped_film_in_the_top's_vacuum_over_the_bottom's_eV": {"r²SCAN+rVV10": -0.46, "r²SCAN": -0.46, "PBEsol": -0.42, "LDA": -0.41}, "the_film's_own_edges_eV": {"r²SCAN+rVV10": {"top": {"ionisation_energy": 7.71, "electron_affinity": 3.34}, "bottom": {"ionisation_energy": 8.14, "electron_affinity": 3.77}, "gap": 4.37}, "one-shot HSE06": {"top": {"ionisation_energy": 8.49, "electron_affinity": 2.9}, "bottom": {"ionisation_energy": 8.92, "electron_affinity": 3.34}, "gap": 5.58}}, "r²SCAN+rVV10_sites": [{"what": "La", "depth_under_the_top_layer_A": 2.52, "coordination": 7.6, "bond_A": 2.461, "bader_charge_e": 2.21}, {"what": "La", "depth_under_the_top_layer_A": 2.57, "distances_to_those_before_A": [4.76], "coordination": 6.7, "bond_A": 2.443, "bader_charge_e": 2.17}, {"what": "O vacancy", "depth_under_the_top_layer_A": 1.91, "distances_to_those_before_A": [4.13, 2.01]}]}, "in the middle": {"search": "PET-MAD relaxed 925 starts, of which 352 left the phase, and r²SCAN+rVV10 relaxed 5. Of PET-MAD's starts, 12 came from the forms that like dopants or hosts take. The others ended -1.07 (out of the phase), -0.89 (out of the phase), -0.27 (out of the phase) and -0.27 (out of the phase) eV from this one.", "r²SCAN+rVV10_change_in_the_bonds_far_from_them_A": 0.11, "that_change_in_each_layer_from_the_top_A": [0.15, 0.48, 0.64, 0.2, 0.13, 0.06], "solution_energy_eV_per_La": {"r²SCAN+rVV10": 0.112, "r²SCAN": 0.116, "PBEsol": -0.015, "LDA": -0.095, "one-shot HSE06": 0.069, "methods_agree_on_the_sign": "no"}, "change_from_the_undoped_film_in_the_top's_vacuum_over_the_bottom's_eV": {"r²SCAN+rVV10": -0.85, "r²SCAN": -0.85, "PBEsol": -0.77, "LDA": -0.76}, "the_film's_own_edges_eV": {"r²SCAN+rVV10": {"top": {"ionisation_energy": 7.37, "electron_affinity": 4.0}, "bottom": {"ionisation_energy": 8.2, "electron_affinity": 4.83}, "gap": 3.37}, "one-shot HSE06": {"top": {"ionisation_energy": 8.14, "electron_affinity": 3.54}, "bottom": {"ionisation_energy": 8.97, "electron_affinity": 4.38}, "gap": 4.59}}, "r²SCAN+rVV10_sites": [{"what": "La", "depth_under_the_top_layer_A": 4.94, "coordination": 7.6, "bond_A": 2.427, "bader_charge_e": 2.15}, {"what": "La", "depth_under_the_top_layer_A": 4.96, "distances_to_those_before_A": [4.76], "coordination": 7.5, "bond_A": 2.419, "bader_charge_e": 2.14}, {"what": "O vacancy", "depth_under_the_top_layer_A": 4.19, "distances_to_those_before_A": [2.15, 4.66]}]}}, "r²SCAN+rVV10_structure_with_the_dopants_in_the_top_layer": {"cell_A": [[10.076, 0.0, 0.0], [0.0, 5.225, 0.0], [0.0, 0.0, 29.0]], "fractional_positions": {"O": "0.5256 0.9308 0.7584; 0.9223 0.7655 0.7548; 0.3542 0.3980 0.7524; 0.2019 0.9351 0.7038; 0.7403 0.2505 0.6864; 0.9934 0.2542 0.6825; 0.4932 0.2619 0.6758; 0.4662 0.7780 0.6706; 0.7320 0.7394 0.6697; 0.2362 0.4014 0.6643; 0.9937 0.7611 0.6593; 0.8010 0.1195 0.6038; 0.3100 0.1200 0.6013; 0.0377 0.3648 0.5976; 0.5646 0.3451 0.5966; 0.5383 0.8339 0.5803; 0.8030 0.6344 0.5758; 0.0614 0.8828 0.5739; 0.2960 0.6304 0.5723; 0.7485 0.2647 0.5085; 0.4975 0.2334 0.5081; 0.2455 0.2677 0.5078; 0.9949 0.2413 0.5071; 0.7479 0.7712 0.4953; 0.4985 0.7440 0.4949; 0.9945 0.7395 0.4936; 0.2461 0.7720 0.4921; 0.5598 0.3823 0.4296; 0.8089 0.1273 0.4264; 0.0423 0.3711 0.4260; 0.2872 0.1775 0.4222; 0.3179 0.6645 0.4055; 0.7966 0.6419 0.4020; 0.0555 0.8789 0.4010; 0.5518 0.8852 0.4000; 0.4955 0.2695 0.3406; 0.7429 0.2445 0.3405; 0.2425 0.2768 0.3306; 0.9973 0.6242 0.3301; 0.2346 0.7843 0.3277; 0.4895 0.7470 0.3163; 0.7444 0.7490 0.3162; 0.9759 0.1188 0.3054; 0.4546 0.2010 0.2557; 0.7330 0.2232 0.2492; 0.2370 0.6450 0.2438; 0.9538 0.6449 0.2416", "La": "0.5862 0.5427 0.7339; 0.1269 0.5415 0.7286", "Hf": "0.3816 0.0667 0.7200; 0.8739 0.9578 0.7013; 0.6142 0.0270 0.6364; 0.8624 0.4639 0.6357; 0.1292 0.0772 0.6348; 0.3954 0.4993 0.6269; 0.8765 0.9739 0.5435; 0.1158 0.5409 0.5412; 0.3684 0.9703 0.5404; 0.6269 0.5371 0.5396; 0.3764 0.4729 0.4632; 0.1163 0.0390 0.4609; 0.8677 0.4677 0.4598; 0.6279 0.0359 0.4587; 0.1500 0.5238 0.3751; 0.6185 0.5485 0.3683; 0.3646 0.9925 0.3662; 0.8775 0.9456 0.3649; 0.6088 0.0621 0.2918; 0.3600 0.4805 0.2863; 0.8576 0.4270 0.2853; 0.0885 0.8257 0.2760"}}, "notes_on_the_results": {"doubts": ["With the host's own atoms put back, the film with the dopants in the top layer relaxes in PET-MAD to 1.02 eV over the undoped film, so its values probably include a lasting rearrangement of the host.", "PET-MAD hasn't shown that the film with the dopants in the second layer returns to its phase with the host's own atoms put back, so its values may include a lasting rearrangement of the host.", "The film with the dopants in the middle is only metastable. Another, in which the bonds far from them change by 0.39 Å, lies 1.07 eV a cell lower in r²SCAN+rVV10. No barrier towards the lower film was calculated, so this one may only rest on a shoulder on the way there.", "With the dopants in the middle, a lower form only narrowly fails our mark for keeping the phase, so the values that count from there shouldn't be compared with like films'.", "The undoped film may have such a lower form too, whether or not its own record has found one, so this doesn't show that the dopants cause it."]}, "run_times": ["a crystal's r²SCAN+rVV10 relaxation in VASP, with steps from PET-MAD, 7 runs (5 to 12 atoms): 264 to 519 s each on 8 vCPUs (AMD EPYC).", "a search of the faces with the learned potential PET-MAD, 4 runs (36 to 72 atoms): 121 to 389 s each on 16 vCPUs (AMD EPYC, Intel Xeon).", "a film's r²SCAN+rVV10 relaxation in VASP, with steps from PET-MAD, 24 runs (36 to 72 atoms): 500 to 2,290 s each on 16 vCPUs (AMD EPYC, Intel Xeon).", "a crystal's r²SCAN+rVV10 relaxation in VASP, with steps from PET-MAD, 3 runs (12 to 24 atoms): 415 to 482 s each on 16 vCPUs (AMD EPYC).", "a search of the dopants' sites with the learned potential PET-MAD, 12 runs (71 atoms): 308 to 865 s each on 32 vCPUs (AMD EPYC, Intel Xeon).", "a search of the dopants' sites with the learned potential PET-MAD, 10 runs (71 atoms): 25 to 108 s each on 8 vCPUs (AMD EPYC, Intel Xeon).", "a film's single points in VASP, in r²SCAN+rVV10, r²SCAN, PBEsol and the LDA, with Bader's charges by critic2, 4 runs (71 to 72 atoms): 1,568 to 3,147 s each on 16 vCPUs (AMD EPYC, Intel Xeon).", "a film's one-shot HSE06 single point in VASP, after one in r²SCAN+rVV10, 4 runs (71 to 72 atoms): 809 to 2,364 s each on 16 vCPUs (AMD EPYC, Intel Xeon).", "a crystal's single points in VASP, in r²SCAN+rVV10, r²SCAN, PBEsol and the LDA, with Bader's charges by critic2, 2 runs (5 to 24 atoms): 186 to 393 s each on 8 vCPUs (AMD EPYC).", "a crystal's one-shot HSE06 single point in VASP, after one in r²SCAN+rVV10, 3 runs (5 to 24 atoms): 135 to 187 s each on 8 vCPUs (AMD EPYC).", "a crystal's single points in VASP, in r²SCAN+rVV10, r²SCAN, PBEsol and the LDA, with Bader's charges by critic2 (12 atoms): 176 s on 16 vCPUs (AMD EPYC)."]}